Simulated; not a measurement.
{"series": "Loss of L from GeCl4L as a neutral molecule, in the gas", "what_changes": "the ligand L", "about": "These values are gathered from the members' own records, and the series may have further members that aren't given here. A pair of members is compared in the methods that have both. The methods disagree on it if two put it in opposite orders, each by more than any stated margin, and it's otherwise too close to tell if one is within that margin. Signs are counted likewise. A percentage is null where the mean size is within the margin. Agreement between methods doesn't show that they're right.", "quantities": [{"quantity": "the reaction's enthalpy at 298 K, in kJ/mol", "methods_and_checks": ["Single points, in Gaussian bases, on PBE0-D3(BJ) structures, with shared vibrational and spin–orbit terms. CCSD(T) is in a triple-zeta basis, with MP2's correction to quadruple zeta. A member may never have been made. The check that follows covers only the members that are marked as within it. On 25 measured binding enthalpies of neutral ligands (mostly CO on transition metals, and amines and ethers on group 13), ωB97M-V is off by a mean of 13 kJ/mol (12%), and misses the marks that were set beforehand."], "members": [{"member": "GeCl4(C2H4) (L = C2H4, ethylene)", "note": "In the lowest form found, C2H4 is only loosely held, over 1.3 times the sum of the covalent radii from the centre.", "ωB97M-V": 5.4, "PBE0-D3(BJ)": 5.8, "r²SCAN-D4": 4.5, "ωB97M(2)": 4.2, "CCSD(T)": 4.8}, {"member": "GeCl4(CO) (L = CO, carbonyl)", "note": "In the lowest form found, CO is only loosely held, over 1.3 times the sum of the covalent radii from the centre.", "ωB97M-V": 2.4, "PBE0-D3(BJ)": 3.0, "r²SCAN-D4": 0.8, "ωB97M(2)": 1.6, "CCSD(T)": 1.5}, {"member": "GeCl4(PH3) (L = PH3, phosphine)", "note": "In the lowest form found, PH3 is only loosely held, over 1.3 times the sum of the covalent radii from the centre.", "ωB97M-V": 4.0, "PBE0-D3(BJ)": 4.6, "r²SCAN-D4": 2.4, "ωB97M(2)": 2.5, "CCSD(T)": 2.8}, {"member": "GeCl4(PMe3) (L = PMe3, trimethylphosphine)", "ωB97M-V": 31.0, "PBE0-D3(BJ)": 47.9, "r²SCAN-D4": 44.2, "ωB97M(2)": 28.1, "CCSD(T)": 25.1}, {"member": "GeCl4(AsH3) (L = AsH3, arsine)", "note": "In the lowest form found, AsH3 is only loosely held, over 1.3 times the sum of the covalent radii from the centre.", "ωB97M-V": 3.9, "PBE0-D3(BJ)": 4.8, "r²SCAN-D4": 2.1, "ωB97M(2)": 2.8, "CCSD(T)": 3.3}, {"member": "GeCl4(NH3) (L = NH3, ammine)", "ωB97M-V": 15.3, "PBE0-D3(BJ)": 18.0, "r²SCAN-D4": 18.9, "ωB97M(2)": 12.7, "CCSD(T)": 9.4}, {"member": "GeCl4(NH2Me) (L = NH2Me, methylamine)", "ωB97M-V": 31.4, "PBE0-D3(BJ)": 33.9, "r²SCAN-D4": 35.2, "ωB97M(2)": 30.1, "CCSD(T)": 28.1}, {"member": "GeCl4(NHMe2) (L = NHMe2, dimethylamine)", "ωB97M-V": 31.8, "PBE0-D3(BJ)": 32.7, "r²SCAN-D4": 33.8, "ωB97M(2)": 31.7, "CCSD(T)": 31.0}, {"member": "GeCl4(NMe3) (L = NMe3, trimethylamine)", "ωB97M-V": 23.0, "PBE0-D3(BJ)": 21.9, "r²SCAN-D4": 22.5, "ωB97M(2)": 23.3, "CCSD(T)": 23.6}, {"member": "GeCl4(py) (L = py, pyridine)", "ωB97M-V": 13.9, "PBE0-D3(BJ)": 15.3, "r²SCAN-D4": 15.5, "ωB97M(2)": 13.8, "CCSD(T)": 11.7}, {"member": "GeCl4(NCMe) (L = NCMe, acetonitrile)", "note": "In the lowest form found, NCMe is only loosely held, over 1.3 times the sum of the covalent radii from the centre.", "ωB97M-V": 8.1, "PBE0-D3(BJ)": 8.1, "r²SCAN-D4": 7.1, "ωB97M(2)": 7.1, "CCSD(T)": 7.5}, {"member": "GeCl4(OH2) (L = OH2, aqua)", "note": "In the lowest form found, OH2 is only loosely held, over 1.3 times the sum of the covalent radii from the centre.", "ωB97M-V": 6.8, "PBE0-D3(BJ)": 5.5, "r²SCAN-D4": 6.5, "ωB97M(2)": 5.4, "CCSD(T)": 4.6}, {"member": "GeCl4(OMe2) (L = OMe2, dimethyl ether)", "note": "In the lowest form found, OMe2 is only loosely held, over 1.3 times the sum of the covalent radii from the centre.", "ωB97M-V": 15.1, "PBE0-D3(BJ)": 12.5, "r²SCAN-D4": 12.5, "ωB97M(2)": 14.2, "CCSD(T)": 14.6}, {"member": "GeCl4(thf) (L = thf, tetrahydrofuran)", "note": "In the lowest form found, thf is only loosely held, over 1.3 times the sum of the covalent radii from the centre.", "ωB97M-V": 18.1, "PBE0-D3(BJ)": 14.8, "r²SCAN-D4": 14.3, "ωB97M(2)": 17.1, "CCSD(T)": 17.7}, {"member": "GeCl4(SMe2) (L = SMe2, dimethyl sulfide)", "note": "In the lowest form found, SMe2 is only loosely held, over 1.3 times the sum of the covalent radii from the centre.", "ωB97M-V": 14.6, "PBE0-D3(BJ)": 14.6, "r²SCAN-D4": 11.6, "ωB97M(2)": 12.5, "CCSD(T)": 12.3}], "agreement": {"margin": 4.0, "all methods": {"on_each_member's_sign": {"agree": 12, "disagree": 0, "too_close_to_tell": 3}, "on_each_pair's_order": {"agree": 75, "disagree": 3, "too_close_to_tell": 27}}, "PBE0-D3(BJ) against ωB97M-V": {"on_each_member's_sign": {"agree": 12, "disagree": 0, "too_close_to_tell": 3}, "on_each_pair's_order": {"agree": 77, "disagree": 0, "too_close_to_tell": 28}, "mean_difference": 1.24, "mean_absolute_difference_as_percent_of_the_mean_size": 15.7, "mean_absolute_difference_in_changes_between_members_as_percent_of_their_mean_size": 33.1}, "r²SCAN-D4 against ωB97M-V": {"on_each_member's_sign": {"agree": 12, "disagree": 0, "too_close_to_tell": 3}, "on_each_pair's_order": {"agree": 80, "disagree": 0, "too_close_to_tell": 25}, "mean_difference": 0.473, "mean_absolute_difference_as_percent_of_the_mean_size": 18.4, "mean_absolute_difference_in_changes_between_members_as_percent_of_their_mean_size": 35.0}, "ωB97M(2) against ωB97M-V": {"on_each_member's_sign": {"agree": 12, "disagree": 0, "too_close_to_tell": 3}, "on_each_pair's_order": {"agree": 80, "disagree": 0, "too_close_to_tell": 25}, "mean_difference": -1.18, "mean_absolute_difference_as_percent_of_the_mean_size": 8.1, "mean_absolute_difference_in_changes_between_members_as_percent_of_their_mean_size": 8.4}, "CCSD(T) against ωB97M-V": {"on_each_member's_sign": {"agree": 12, "disagree": 0, "too_close_to_tell": 3}, "on_each_pair's_order": {"agree": 79, "disagree": 0, "too_close_to_tell": 26}, "mean_difference": -1.79, "mean_absolute_difference_as_percent_of_the_mean_size": 12.5, "mean_absolute_difference_in_changes_between_members_as_percent_of_their_mean_size": 17.2}}}, {"quantity": "the length of the bond that breaks, in Å", "methods_and_checks": ["Relaxed in PBE0-D3(BJ), in the DFT code. On 33 measured gas-phase bond lengths, PBE0-D3(BJ) is off by a mean of 0.009 Å (0.5%), and passes the marks that were set beforehand."], "members": [{"member": "GeCl4(PMe3) (L = PMe3, trimethylphosphine)", "PBE0-D3(BJ)": 2.446}, {"member": "GeCl4(NH3) (L = NH3, ammine)", "PBE0-D3(BJ)": 2.22}, {"member": "GeCl4(NH2Me) (L = NH2Me, methylamine)", "PBE0-D3(BJ)": 2.199}, {"member": "GeCl4(NHMe2) (L = NHMe2, dimethylamine)", "PBE0-D3(BJ)": 2.244}, {"member": "GeCl4(NMe3) (L = NMe3, trimethylamine)", "PBE0-D3(BJ)": 2.37}, {"member": "GeCl4(py) (L = py, pyridine)", "PBE0-D3(BJ)": 2.376}]}]}